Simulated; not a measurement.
{"formula": "ZnO", "space_group": "P3m1", "property": "Raman spectrum", "method": {"name": "harmonic modes at Γ, from force constants, Born charges and Raman tensors by perturbation theory in r²SCAN, with Placzek's formula for a powder's areas at 532 nm and 300 K, off resonance", "program": "The DFT code, with our own scripts for the modes, their symmetries and their areas", "known_error": "In our tests on 40 insulators, half of 110 measured Raman lines were met within 1.4%, and nine in ten within 7%; the line of largest area was the one that is measured strongest in 8 of 10 crystals (whose spectra we took from memory), and no efficiency was set against a measured one."}, "notes": ["Strongest means of largest area. Widths aren't calculated, and a narrow line may stand taller.", "Only a few kinds of bond are examined in naming a mode's motion, so it may also stretch others.", "Polar modes are given at their transverse frequencies, with only the Raman area that is scattered within about 15 cm⁻¹ of those. Their longitudinal and oblique waves scatter at other frequencies, and are left out of the lines, the total and the shares.", "Stability away from Γ wasn't calculated.", "The remaining notes are on the crystal's structure and ground state.", "The gap of an oxide of Zn, Cd, In or tetravalent Sn in r²SCAN is often half the real one."], "caution": "Some of these results are doubtful; see the notes after them.", "structure": {"cell": {"a": 3.229, "c": 15.686}, "sites": [["Zn", "1a", 0, 0, 0], ["Zn", "1a", 0, 0, 0.3334], ["Zn", "1a", 0, 0, 0.6665], ["Zn", "1b", "1/3", "2/3", 0.1669], ["Zn", "1b", "1/3", "2/3", 0.4999], ["Zn", "1c", "2/3", "1/3", 0.8334], ["O", "1a", 0, 0, 0.1261], ["O", "1a", 0, 0, 0.4592], ["O", "1a", 0, 0, 0.7927], ["O", "1b", "1/3", "2/3", 0.2927], ["O", "1b", "1/3", "2/3", 0.6258], ["O", "1c", "2/3", "1/3", 0.9592]], "relaxed_in": "r²SCAN", "starting_structure": "a calculated one from the Alexandria database"}, "values": {"lines_allowed_by_symmetry": 22, "strongest_line_cm-1": 81, "strongest_line_percent_of_area": 44, "strongest_line_efficiency_1e-9_per_cm_per_sr": 25, "total_efficiency_1e-9_per_cm_per_sr": 58, "lines": [{"frequency_cm-1": 49, "symmetry": "E", "area_percent_of_strongest": null, "kinetic_energy_and_motion": "Zn 82%, O 18%"}, {"frequency_cm-1": 50, "symmetry": "E", "area_percent_of_strongest": 16, "kinetic_energy_and_motion": "Zn 82%, O 18%"}, {"frequency_cm-1": 80, "symmetry": "E", "area_percent_of_strongest": 21, "kinetic_energy_and_motion": "Zn 85%, O 15%"}, {"frequency_cm-1": 81, "symmetry": "E", "area_percent_of_strongest": 100, "kinetic_energy_and_motion": "Zn 85%, O 15%"}, {"frequency_cm-1": 90, "symmetry": "E", "area_percent_of_strongest": 28, "kinetic_energy_and_motion": "Zn 86%"}, {"frequency_cm-1": 132, "symmetry": "A1", "area_percent_of_strongest": "<1", "kinetic_energy_and_motion": "Zn 84%, O 16%"}, {"frequency_cm-1": 132, "symmetry": "A1", "area_percent_of_strongest": 1, "kinetic_energy_and_motion": "Zn 84%, O 16%"}, {"frequency_cm-1": 227, "symmetry": "A1", "area_percent_of_strongest": "<1", "kinetic_energy_and_motion": "Zn 93%"}, {"frequency_cm-1": 227, "symmetry": "A1", "area_percent_of_strongest": 1, "kinetic_energy_and_motion": "Zn 93%"}, {"frequency_cm-1": 261, "symmetry": "A1", "area_percent_of_strongest": 2, "kinetic_energy_and_motion": "Zn 99%"}, {"frequency_cm-1": 381, "symmetry": "A1", "area_percent_of_strongest": 13, "kinetic_energy_and_motion": "O 80%, Zn 20%; stretches Zn–O"}, {"frequency_cm-1": 395, "symmetry": "E", "area_percent_of_strongest": 4, "kinetic_energy_and_motion": "O 80%, Zn 20%; stretches Zn–O"}, {"frequency_cm-1": 403, "symmetry": "E", "area_percent_of_strongest": "<1", "kinetic_energy_and_motion": "O 82%, Zn 18%; stretches Zn–O"}, {"frequency_cm-1": 405, "symmetry": "E", "area_percent_of_strongest": 5, "kinetic_energy_and_motion": "O 82%, Zn 18%; stretches Zn–O"}, {"frequency_cm-1": 421, "symmetry": "E", "area_percent_of_strongest": 11, "kinetic_energy_and_motion": "O 85%, Zn 15%; stretches Zn–O"}, {"frequency_cm-1": 422, "symmetry": "E", "area_percent_of_strongest": 12, "kinetic_energy_and_motion": "O 85%, Zn 15%; stretches Zn–O"}, {"frequency_cm-1": 429, "symmetry": "E", "area_percent_of_strongest": 2, "kinetic_energy_and_motion": "O 86%; stretches Zn–O"}, {"frequency_cm-1": 547, "symmetry": "A1", "area_percent_of_strongest": "<1", "kinetic_energy_and_motion": "O 98%; stretches Zn–O"}, {"frequency_cm-1": 550, "symmetry": "A1", "area_percent_of_strongest": "<1", "kinetic_energy_and_motion": "O 92%; stretches Zn–O"}, {"frequency_cm-1": 552, "symmetry": "A1", "area_percent_of_strongest": "<1", "kinetic_energy_and_motion": "O 93%; stretches Zn–O"}, {"frequency_cm-1": 558, "symmetry": "A1", "area_percent_of_strongest": 3, "kinetic_energy_and_motion": "O 85%, Zn 15%; stretches Zn–O"}, {"frequency_cm-1": 560, "symmetry": "A1", "area_percent_of_strongest": 8, "kinetic_energy_and_motion": "O 84%, Zn 16%; stretches Zn–O"}], "optical_modes_by_where_symmetry_allows_them": {"Raman and infrared": "11A1 + 11E"}, "mean_electronic_permittivity": 4.42}, "measured": ["Measured on ZnO (wurtzite, P63mc): electronic permittivity 3.75.", "Measured on ZnO (wurtzite, P63mc): electronic permittivity 3.72 (low temperature).", "Measured on ZnO (wurtzite, P63mc): electronic permittivity 3.7 (298 K)."], "ground_state": {"method": "r²SCAN", "program": "dft", "energy_above_hull_meV_per_atom": 0, "magnetic_order": "none"}, "notes_on_the_results": {"notes": ["Its lines under 50 cm⁻¹ aren't counted among the strongest, in the shares or in the efficiencies. They lie close to the laser's own line, and their areas go nearly as the inverse square of an unsure frequency. As calculated, and in percent of the strongest line above 50 cm⁻¹, the area is 40 at 49 cm⁻¹.", "A spectrum might not resolve the strongest and the line at 79.9 cm⁻¹. As one line, they would have an efficiency of 30.7 × 10⁻⁹ per cm and steradian, but only vibrations that symmetry makes equal count as one line here.", "For the three strongest lines above 50 cm⁻¹, the sites with at least 15% of the kinetic energy are: Zn1 (29%), Zn5 (21%) and Zn6 (20%) in the E line at 81 cm⁻¹; Zn5 (18%) and Zn2 (17%) in the E line at 90 cm⁻¹; Zn3 (28%) and Zn4 (27%) in the E line at 80 cm⁻¹. An element's sites are numbered in the structure's order.", "With a least direct gap of only 1.20 eV in r²SCAN, the Raman strengths are rough, and in our test a gap of 1.2 eV gave ZnO the wrong strongest line. They grow fast as a gap narrows, so any error in the gap shows in them, and a laser of 2.33 eV that is near the real gap, or above it, gives other strengths, by resonance."]}, "run_times": {"this_property": ["r²SCAN DFPT Γ-point phonons, permittivity and Born charges with their ground state (12 atoms, 200 k-points, 675-point k-mesh for the density and further k-points of its own for the field's response): 2.8 min on 16 vCPUs (Intel Xeon).", "r²SCAN DFPT Raman tensors and χ⁽²⁾ with their ground state (12 atoms, 98 k-points, 1,156-point k-mesh for the density and further k-points of its own for the field's response): 12 min on 16 vCPUs (Intel Xeon).", "Together these used 4.0 vCPU-hours."]}}